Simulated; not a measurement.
{"formula": "DyPSe4", "space_group": "P-1", "property": "relaxed structure and formation energy", "method": {"name": "r²SCAN+rVV10", "program": "our DFT code", "known_error": "On layered crystals in our tests, it missed measured formation enthalpies by 0.08 eV per atom and volumes by 1.9% on average. Its competing phases and elements may have used any of our builds. Put on one zero, their energies agreed within 0.13 meV per atom in nine of ten, but about one magnetic run in fifty ended in another state."}, "notes": ["A learned potential took the relaxation's first steps, and DFT finished it. No distortion of lower symmetry was looked for, except any that an order of spins or orbitals brings, so the crystal may be unstable against one.", "The hull is built from a list of measured and predicted phases of these elements, in the same method. Most of those were relaxed by a learned potential and then loosely by DFT, which in a few left the potential's cell as it was.", "A label such as Se1 counts that element's sites, in the structure's order.", "Our list of phases has no other structure of this formula, so none was compared.", "Dy is calculated as trivalent, with its 4f electrons held in the core, so their moment and levels are left out. Its PAW file is pslibrary's, regenerated with an added f projector that was set by agreement with VASP.", "Holding 4f in the core leaves false steps in formation energy from one lanthanide to the next. The energy above the hull mostly cancels these steps. A frozen 4f shell overstates the lanthanides' contraction. In our r²SCAN tests against measured cells, insulators' volumes were typically 2% too large with Pr or Nd and 1 to 2% too small with Dy to Tm, against 0.5% too large with Y, La or Lu.", "The gap in r²SCAN+rVV10 is typically 20 to 30% too narrow, by our tests."], "values": {"formation_energy_eV_per_atom": -0.988, "energy_above_hull_meV_per_atom": 0, "band_gap_eV": 1.44, "gap_is_direct": false, "least_direct_gap_eV": 1.5, "density_g_per_cm3": 5.26, "volume_Å3_per_atom": 26.81, "magnetic_order_without_4f_moments": "none", "dimensions_of_bonding": 2, "is_polar": false, "nearest_neighbours_Å": {"P–Se": 2.16, "Dy–Se": 2.83}, "neighbours": {"Dy": "7 Se at 2.83 to 3.08 Å", "P": "4 Se (1 at 2.16, 1 at 2.22 and 2 at 2.23 Å)", "Se1": "1 P at 2.22 Å and 2 Dy at 2.91 and 2.93 Å", "Se2": "1 P at 2.23 Å and 2 Dy at 2.94 and 2.99 Å", "Se3": "1 P at 2.23 Å and 2 Dy at 2.92 and 3.08 Å", "Se4": "1 P at 2.16 Å and 1 Dy at 2.83 Å"}, "lowest_mixture_of_other_formulas": [{"formula": "Dy8Se15", "space_group": "Amm2", "share_of_atoms": 0.479, "formation_energy_eV_per_atom": -1.949, "structure_is_by_analogy": true}, {"formula": "P2Se3", "space_group": "P2_1/c", "share_of_atoms": 0.286, "formation_energy_eV_per_atom": -0.069, "structure_is_by_analogy": true}, {"formula": "P2Se7", "space_group": "P-1", "share_of_atoms": 0.234, "formation_energy_eV_per_atom": -0.041, "structure_is_by_analogy": true}], "energy_above_that_mixture_meV_per_atom": -25}, "structure": {"cell": {"a": 6.651, "b": 6.847, "c": 7.139, "alpha": 85.66, "beta": 87.85, "gamma": 83.25}, "sites": [["Dy", "2i", 0.2068, 0.2066, 0.0643], ["P", "2i", 0.305, 0.7627, 0.7971], ["Se", "2i", 0.085, 0.0284, 0.7354], ["Se", "2i", 0.1117, 0.525, 0.7601], ["Se", "2i", 0.386, 0.7694, 0.0968], ["Se", "2i", 0.4277, 0.2577, 0.3855]], "relaxed_in": "r²SCAN+rVV10", "before_relaxation": {"source": "a calculated one from the Open Quantum Materials Database", "space_group": "P-1", "cell": {"a": 6.719, "b": 6.932, "c": 8.048, "alpha": 88.04, "beta": 87.24, "gamma": 82.7}, "sites": [["Dy", "2i", 0.2039, 0.2082, 0.0553], ["P", "2i", 0.3093, 0.7568, 0.8165], ["Se", "2i", 0.084, 0.0157, 0.7597], ["Se", "2i", 0.1211, 0.5153, 0.7861], ["Se", "2i", 0.3837, 0.7788, 0.0838], ["Se", "2i", 0.4182, 0.2649, 0.344]]}}, "notes_on_the_results": {"notes": ["Through its 7 Se, Dy shares edges with 3 Dy and 3 P, and a corner with 1 P. Through its 4 Se, P shares edges with 3 Dy, and a corner with 1 Dy.", "The strongest bonds, judged by their lengths, form layers, and the shortest contact between those is Se–Se at 3.65 Å.", "The formation energy is relative to hcp Dy (taken without spin, though weak 5d moments would lower that metal by about 20 meV per atom in r²SCAN with 4f frozen), black P (measured enthalpies usually start from red P or else from white P, which lies higher) and trigonal Se.", "No moments survive from a start with parallel spins.", "The band gap is indirect, from a point near k = (−0.35, 0.04, 0.14) to a point near k = (0.07, 0.01, 0.3). The least direct gap lies at a point near k = (0.1, 0.01, 0.39). Here k is in the reciprocal axes of the conventional cell."]}, "run_times": {"relaxation_and_ground_state": ["The learned potential PET-OMat, first guess at the structure, which DFT may not use (12 atoms): 10 s on 4 vCPUs (Intel Xeon).", "Our DFT code, r²SCAN+rVV10 single point (12 atoms, 32 k-points, spin-polarised): 14 s on 16 vCPUs (Intel Xeon).", "Our DFT code, r²SCAN+rVV10 relaxation, 3 runs (12 atoms): from 4 s (36 k-points, 2 steps) to 30 s (32 k-points, 10 steps) on 16 vCPUs, summing to 42 s.", "Our DFT code, r²SCAN+rVV10 single point with band energies, 3 runs (12 atoms, 36 k-points): from 12 s (bands at 45 k-points) to 28 s (bands at 131 k-points) on 16 vCPUs (Intel Xeon), summing to 56 s.", "Together these used 31 vCPU-minutes."]}}